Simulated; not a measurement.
{"film": "amorphous In–Ga oxide (In:Ga = 1:2)", "defect": "an added H₂ molecule", "series": "H₂ molecules in amorphous In–Ga oxide (In:Ga = 1:2), from site to site", "method": "Plane-wave PAW DFT in our DFT code, at the one k-point (¼, ¼, ¼) and at the film's own fixed lattice. r²SCAN found the structures, with the middle of a smooth cutoff at 330 eV in the searches and then at 540 eV. HSE06, DD-PBE0 and HISS are single points at those structures, at 510 eV. DD-PBE0 has 1/ε∞ = 0.284 of exact exchange, by the film's calculated ε∞, and HISS is a double range-separated hybrid. An even number of electrons was relaxed without spin, and then tested for a lower magnetic state in r²SCAN, but in the hybrids only at saddles with a narrow gap. \"HSE06, relaxed\" is no single point, but has each structure converged again in HSE06. At each charge DFT relaxed starting structures about the site, and for a full shell that stayed there a learned potential proposed more. The lowest form at the site was taken, which needn't be the lowest in the cell. Where hops were searched, it then settled, step by step, into any lower minimum that it reaches with its electrons kept, either over less than 0.2 eV or, if that minimum is no hop away, by a way no higher than its lowest hop. Values are for the settled form unless they say otherwise. Only intact H₂ was searched, and a split pair may lie lower. Its turning is treated as a harmonic vibration, which is crude in a wide void. A formation energy has the Fermi level at the conduction edge, counts O from ½O₂ and H from ½H₂ at rest, and has Kumagai and Oba's correction for a charge's images. A level (q/q′) is the Fermi level at which those charges tie. Levels are counted from the same method's conduction edge in the perfect cell, with its atoms at rest, so a negative one is in the gap and a positive one in the band. That edge is at Γ, from a 2×2×2 mesh. Electrons that spread over more than a quarter of the atoms are the band's, and give no value. Atoms' shares and charges, lengths and harmonic wavenumbers are r²SCAN's. A free energy adds the ideal gas and three modes for each atom that comes or goes, and no other change in the film's vibrations or edges. To see whether the glass itself had relaxed, each full shell's form was undone, with any missing O put back in the best of up to 25 holes. A form one hop away wasn't, and may include such a gain. It's the end of one of the lowest few hops, and others may end lower. In, Ga and Zn count as bonded to O within 2.65, 2.35 and 2.5 Å, and to H within 2.45, 2.2 and 2.25. A bond to O is broken or made if it passes that by 0.15 Å on both sides. Coordinates are in Å from the O, the vacant site, the H or the middle of two H.", "film's_making": "The film is modelled by 8 cubic, periodic and stoichiometric cells of 180 atoms, with no surface and no hydrogen of their own. A learned potential cooled each from a melt, at 10 K/ps from 1,900 to 700 K, at no pressure. r²SCAN relaxed the cells to zero pressure, though a cube keeps a shear stress of about 1 GPa, and aged them: it put a vacancy (neutral, and +2) or a proton at each O, or a hydride beside each metal atom, relaxed, undid that and relaxed again, and kept any form that was over 0.04 eV lower with no O–O or metal–metal bond. A wider search can still find lower ones. A sputtered or ALD film isn't made so, and its structure may differ.", "known_errors": "At 34 sites r²SCAN's search was repeated with twice the effort and another seed. Of their 60 forms, 49 kept their energy within 0.05 eV. Seven came out lower, by up to 0.4 eV (about 30% of r²SCAN's gap), and four higher, by up to 0.75. Forms in five compositions were relaxed again in cells eight times as large, in r²SCAN at the lower cutoff and with no new search. Some bare vacancies then gave their electrons to the band, and fell by 0.4 to 1.5 eV (30% of r²SCAN's gap or more), so the small cell can hold forms that a film wouldn't. They were all three neutral ones whose filled level lay within 0.3 eV of the conduction edge, three of 13 from there to 0.7, and seven of nine at +1 within 0.6, but none of 13 deeper forms. With electrons kept at the defect, 39 levels moved by 0.05 eV (root mean square; 4% of that gap), and 81 formation energies by 0.06, but 20 others, in which more than five atoms move over 0.5 Å, by 0.18 (15%). At the same structures, 16 r²SCAN levels differed in VASP by 0.04 eV, and 40 formation energies by 0.07 (root mean squares; 3 and 5% of the gap). From each method's conduction edge, 29 levels lay on average 0.57 eV higher in r²SCAN than in the RPA with G₀W₀'s edge, and 0.40 higher in HSE06 (19 and 14% of G₀W₀'s gap). DD-PBE0's and HISS's differed from the RPA's by 2 and 5% of it (root mean squares), though their gaps are 17% wider.", "lab_check": "We found no measured energy of H₂ in such a film, so that is unchecked. In crystalline ZnO, r²SCAN's harmonic H–H stretch was 1.4% under the one that measured lines imply.", "cell": {"atoms": "In24 Ga48 O108", "side_Å": 13.04, "film's_density_g/cm³": 5.82}, "site": "cell 5, site 112, an O that was chosen beside its cell's widest void", "cell's_gap_eV": {"r²SCAN": 1.83, "HSE06": 2.89, "DD-PBE0": 3.92, "HISS": 3.87, "HSE06, relaxed": 2.94}, "charges": [{"charge": "0", "starting_structures": "33, of which 6 went to another place or bonding", "hydrogen_is": "H₂", "hydrogen": [{"nearest_O_Å": 2.152, "other_H_Å": 0.75, "Bader_charge_e": 0.0}, {"nearest_O_Å": 2.404, "other_H_Å": 0.75, "Bader_charge_e": 0.0}], "from_the_chosen_site_Å": 2.47, "film's_change": {"furthest_move": "In by 0.39 Å"}, "atoms_within_3.5_Å_xyz": "H -0.05 -0.34 -0.15; H 0.05 0.34 0.15; Ga 0.22 -1.14 1.89; O 0.62 -1.56 -1.79; O -1.90 1.73 -0.10; O 1.62 -1.90 0.86; O -0.90 0.26 2.60; O 1.31 2.48 0.11; Ga 2.21 -0.56 -1.66; O 1.71 0.21 2.24; Ga -0.23 -0.23 -2.88; O -1.39 -2.17 1.36; O 1.28 0.79 -2.50; O -1.92 -0.32 -2.23; Ga -3.00 0.41 -0.79; Ga -2.08 1.49 1.80; O 3.12 0.29 -0.34; In -0.56 3.15 -0.82; Ga 3.10 -0.70 1.26; In 1.15 2.42 2.22", "H's_wavenumbers_cm⁻¹": [4253, 775, 580, 564, 452, 196], "formation_energy_eV": {"r²SCAN": 0.24, "HSE06": 0.36, "DD-PBE0": 0.34, "HISS": 0.29, "HSE06, relaxed": 0.36}, "to_add_for_a_free_energy_eV": {"for its H, against 0.05 bar of H₂": {"100 °C": 0.63, "250 °C": 0.84, "400 °C": 1.05}}}], "note_on_the_runs": "A run of rough relaxations has up to four, with the time of all and the steps of the longest.", "run_times": ["rough r²SCAN relaxations of a search, in our DFT code, 11 runs (180 to 182 atoms): 89 to 757 s each on 4 vCPUs (AMD EPYC, Intel Xeon).", "relaxations with a learned potential, and not DFT (182 atoms): 6 s on one shared H100.", "r²SCAN relaxation and single point, in our DFT code, 2 runs (180 to 182 atoms): 277 to 367 s each on 8 vCPUs (Intel Xeon).", "single points in HSE06, DD-PBE0, HISS, with the search for lower states, in our DFT code, 2 runs (180 to 182 atoms): 52 to 75 s each on one H100.", "HSE06 relaxation and single point, in our DFT code, 2 runs (180 to 182 atoms): 27 to 30 s each on one H100.", "r²SCAN force constants by finite differences, in our DFT code (182 atoms): 434 s on 8 vCPUs (AMD EPYC).", "the molecule H₂ in each method, in our DFT code (2 atoms): 43 s on one H200.", "single points in r²SCAN, HSE06, DD-PBE0, HISS, with the search for lower states, in our DFT code (180 atoms): 138 s on one H100.", "single points in HSE06, with the search for lower states, in our DFT code (180 atoms): 41 s on one H100."]}